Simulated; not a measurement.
{"formula": "Sc3CoAl3Ge2", "space_group": "P-62m", "property": "relaxed structure and formation energy", "method": {"name": "r²SCAN", "program": "dft", "known_error": "On alloys and other crystals with few anions or none in our tests, it missed measured formation enthalpies by 0.05 eV per atom and volumes by 1.5% on average. Its competing phases and elements may have used any of our builds. Put on one zero, their energies agreed within 0.13 meV per atom in nine of ten, but about one magnetic run in fifty ended in another state."}, "notes": ["A learned potential took the relaxation's first steps, and DFT finished it. No distortion of lower symmetry was looked for, except any that an order of spins or orbitals brings, so the crystal may be unstable against one.", "The hull is built from a list of measured and predicted phases of these elements, in the same method. Most of those were relaxed by a learned potential and then loosely by DFT, which in a few left the potential's cell as it was.", "In our tests the cohesive energies of 22 transition metals missed by 0.4 eV per atom on average, and a compound carries its elements' errors in proportion.", "The states at the Fermi level are averaged over about 0.1 eV.", "The formation energy is relative to hcp Sc (ferromagnetic in r²SCAN, unlike the real metal; the moments lower that metal by about 40 meV per Sc atom), ferromagnetic fcc Co (lower in r²SCAN than its usual form), fcc Al and diamond Ge.", "Our list of phases has no other structure of this formula, so none was compared.", "r²SCAN puts the magnetic metals Cr, Fe and Co too low in energy beside many of their compounds, so one that has been made can seem unstable, most of all where that element is among its competing phases. In our tests, the formation energies of CoSb, Co₂P, Zr₂Co, HfCo₂, FeGe, FeSi and Cr₃Si lay about 0.1 to 0.2 eV per atom above measured ones, but those of Pt's alloys with Cr or Fe (CrPt₃, FePt, FePt₃ and Fe₃Pt) lay about as far below."], "structure": {"cell": {"a": 6.627, "c": 3.97}, "sites": [["Sc", "3f", 0.4016, 0, 0], ["Co", "1a", 0, 0, 0], ["Al", "3g", 0.7681, 0, 0.5], ["Ge", "2d", "1/3", "2/3", 0.5]], "relaxed_in": "r²SCAN", "before_relaxation": {"source": "a calculated one from the Open Quantum Materials Database", "space_group": "P-62m", "cell": {"a": 6.67, "c": 3.984}, "sites": [["Sc", "3f", 0.4024, 0, 0], ["Co", "1a", 0, 0, 0], ["Al", "3g", 0.7677, 0, 0.5], ["Ge", "2d", "1/3", "2/3", 0.5]]}}, "values": {"formation_energy_eV_per_atom": -0.766, "energy_above_hull_meV_per_atom": 0, "cohesive_energy_eV_per_atom": 4.69, "band_gap_eV": 0.0, "states_at_fermi_level_per_eV_per_atom": 0.29, "unenhanced_sommerfeld_coefficient_mJ_per_K2_per_mol_of_atoms": 0.69, "density_g_per_cm3": 4.62, "volume_Å3_per_atom": 16.78, "magnetic_order": "none", "dimensions_of_bonding": 3, "is_polar": false, "nearest_neighbours_Å": {"Co–Al": 2.51, "Al–Ge": 2.61, "Sc–Co": 2.66}, "neighbours": {"Sc": "1 Co at 2.66 Å, 4 Ge at 2.83 Å, 6 Al (4 at 3.05 and 2 at 3.14 Å) and 4 Sc at 3.50 Å", "Co": "6 Al at 2.51 Å and 3 Sc at 2.66 Å", "Al": "2 Co at 2.51 Å, 2 Ge at 2.61 Å, 2 Al at 2.66 Å and 6 Sc (4 at 3.05 and 2 at 3.14 Å)", "Ge": "3 Al at 2.61 Å and 6 Sc at 2.83 Å"}, "shortest_distances_of_other_pairs_Å": {"Ge–Ge": 3.83, "Co–Co": 3.97}, "lowest_mixture_of_other_formulas": [{"formula": "Sc2Co3Al9", "space_group": "Cmcm", "share_of_atoms": 0.444, "formation_energy_eV_per_atom": -0.539, "structure_is_from": "the Materials Project"}, {"formula": "Sc11Al2Ge8", "space_group": "I4/mmm", "share_of_atoms": 0.333, "formation_energy_eV_per_atom": -0.882, "structure_is_from": "the Materials Project"}, {"formula": "ScGe", "space_group": "Cmcm", "share_of_atoms": 0.191, "formation_energy_eV_per_atom": -0.895, "structure_is_from": "the Materials Project"}, {"formula": "CoAl", "space_group": "Pm-3m", "share_of_atoms": 0.032, "formation_energy_eV_per_atom": -0.537, "structure_is_from": "the Materials Project"}], "energy_above_that_mixture_meV_per_atom": -44}, "notes_on_the_results": {"notes": ["The relaxed crystal is itself among the listed phases, one from OQMD.", "No lower state came from starting with parallel or opposed spins."]}, "run_times": {"relaxation_and_ground_state": ["The learned potential PET-OMat, first guess at the structure, which DFT may not use (9 atoms): 9 s on 4 vCPUs (AMD EPYC).", "r²SCAN single point, 10 runs: from 8 s (9 atoms, 243 k-points, light settings) to 37 s (18 atoms, 135 k-points, spin-polarised, light settings) on 4 vCPUs (AMD EPYC), summing to 2.5 min.", "r²SCAN single point, 2 runs (18 atoms, spin-polarised, light settings): 21 s (162 k-points) and 22 s (180 k-points) on 16 vCPUs (AMD EPYC).", "r²SCAN relaxation (9 atoms, 360 k-points, 5 steps): 21 s on 4 vCPUs (AMD EPYC).", "r²SCAN single point with band energies (9 atoms, 360 k-points, bands at 144 k-points): 10 s on 16 vCPUs (AMD EPYC).", "Together these used 26 vCPU-minutes."]}}